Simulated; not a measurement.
{"material": "amorphous SiO₂/largely crystalline HfO₂ with an oxide layer of 75% Mo and 25% Pb", "family": "dipole layers between amorphous silica and largely crystalline hafnia", "design": {"dopant": "Mo", "codopant": "Pb", "share": 25}, "added_cations_1e14_per_cm2": {"Mo": 5.44, "Pb": 1.81}, "method": "Learned potentials made this structure. NEP89 quenched the two films, and PET-MAD relaxed them, and then, with every mass set to 25 u, melted the middle of the stack at 5000 K, held it at 3200 K for 4.5 ps, cooled it to 1400 K in 9 ps and then to 100 K, and relaxed it. r²SCAN at 500 eV (PAW, Γ point, dipole correction) then relaxed it for up to 12 steps, towards 0.12 eV/Å. Atoms tagged 0 stayed where the potentials put them, and those tagged 2 moved as one body. The undoped stacks' and crystalline oxides' values were calculated beforehand in the DFT code, with the same PAW files. A threshold shift is the vacuum step of a blank, which is the same stack with a layer of HfO₂, less this stack's.", "check_against_measurements": "This method missed its check: for six elements, differences between mean shifts were 0.32 V off, where 0.25 was allowed and predicting no change gives 0.44. That supports a large change's direction, and not its size. The other quantities are unchecked. No measured shift was compared for Mo. No measured shift was compared for Pb.", "limits": "There is no silicon channel, gate metal or fixed charge, and the layer was put at the interface by hand. The potentials have no explicit long-range electrostatics. PET-MAD's energies favour large dipoles more than r²SCAN's do, so it probably exaggerates differences between layers. The slab's free faces can set its gap. The melt's height is fixed by an assumed volume for each oxide, which the added thickness mostly repeats.", "note": "This is one small glass. Its step scatters from glass to glass by 0.6 to 1.2 V, depending on the layer, so only the mean of many is a prediction. A state's shares are as the DFT code divides it among the atoms, and another division would give other shares.", "zero_of_the_shifts": "The blank only adds HfO₂ to HfO₂, which should shift nothing, yet its vacuum step lies 0.26 ± 0.05 V from that of the stack with no layer, for an unknown cause. So the zero of these shifts is unsure by about that much, and those from the blank were mostly more negative than the measured ones.", "threshold_shift_of_all_cells_V": {"mean": -0.467, "standard_error": 0.072, "cells": 124, "mean_from_the_stack_with_no_layer": -0.209}, "r2SCAN": {"vacuum_step_hafnia_less_silica_eV": -1.495, "slab_gap_eV": 1.947, "highest_filled_state_shares": {"Si": 0.0, "O": 0.94, "Hf": 0.06, "Pb": 0.0, "Mo": 0.0}, "lowest_empty_state_shares": {"Si": 0.02, "O": 0.37, "Hf": 0.0, "Pb": 0.0, "Mo": 0.6}, "threshold_shift_V": 0.022, "largest_force_left_eV_per_angstrom": 0.067, "dopants": {"Mo": {"effective_coordination_number": 4.0, "oxygen_bond_angstrom": 1.79, "share_of_its_oxygens_on_Si": 0.32, "share_of_its_oxygens_on_Hf": 0.2}, "Pb": {"effective_coordination_number": 3.05, "oxygen_bond_angstrom": 2.29, "share_of_its_oxygens_on_Si": 0.0, "share_of_its_oxygens_on_Hf": 0.67}}, "Si_O_Si_bridges": 44, "oxygens_on_one_Si": 8, "O_O_bonds": 0}, "structure_from_the_learned_potentials": {"cell_angstrom": [10.5, 10.5, 31.0], "elements": "Si Si O O O O O Si O O Si O O O Si O O O Si O O Si Si O O O O Si O O O O Si O Si O Si O Si O O O O O Si O Si Si Si O O Si Si O O O O O O Si O O O O O Si O Si Si O Si O O O O Hf O Hf Hf Hf O O O O O O Hf Hf Hf O O O Hf Hf Hf O O O O O Hf O O O O Hf Hf O O Hf O Hf O O O Hf Hf O O O Hf Hf O O Hf O Hf Hf O Hf O Hf O O O O O O O O O O O O O O O O O Pb O Mo O Mo O Mo Pb O O Mo O O Mo O O O O O O O Mo O", "tags": "0001110101000000110010010001101100011110110111111000000001011011000101102221221221121121121221121121222211112222121212121211112221221111111122221111111111111111111111111111", "positions_angstrom": [[7.484, 8.54, 6.433], [7.099, 0.85, 6.421], [1.597, 6.34, 6.09], [2.743, 10.181, 12.644], [0.549, 8.209, 17.158], [6.36, 2.49, 14.388], [4.735, 9.194, 9.099], [1.25, 10.344, 13.266], [6.748, 2.186, 5.555], [8.025, 0.328, 11.906], [2.865, 2.581, 6.558], [6.34, 3.605, 7.665], [8.898, 7.745, 6.479], [1.711, 3.65, 6.121], [1.023, 4.974, 6.732], [5.766, 0.5, 7.321], [3.833, 6.479, 11.184], [1.235, 6.405, 15.016], [5.43, 6.338, 6.196], [4.28, 2.982, 5.918], [6.468, 2.44, 11.322], [6.027, 9.98, 8.571], [9.657, 0.68, 8.251], [7.816, 7.679, 15.237], [5.428, 6.012, 7.811], [2.886, 7.628, 8.047], [1.308, 4.886, 8.334], [5.654, 3.804, 11.047], [1.259, 6.331, 10.613], [9.919, 5.189, 6.54], [6.609, 0.351, 9.774], [1.981, 7.458, 12.757], [6.574, 5.019, 8.448], [10.076, 2.051, 9.046], [5.82, 3.424, 6.124], [1.66, 2.968, 10.353], [6.6, 0.822, 11.307], [9.869, 7.287, 13.485], [2.415, 7.235, 11.235], [6.456, 7.503, 5.766], [3.466, 1.09, 10.443], [10.02, 4.514, 10.1], [7.07, 8.876, 7.981], [5.064, 7.504, 13.5], [0.417, 5.079, 15.551], [6.488, 4.79, 10.033], [0.91, 7.58, 13.933], [3.789, 0.726, 12.001], [9.51, 0.462, 11.234], [3.097, 2.569, 8.157], [2.08, 8.963, 5.961], [1.762, 10.338, 6.791], [2.645, 7.499, 6.442], [8.332, 1.097, 7.441], [2.472, 10.2, 8.235], [7.482, 9.965, 5.621], [10.321, 6.966, 8.491], [2.52, 8.629, 10.415], [4.007, 6.961, 5.753], [0.437, 5.71, 9.419], [9.904, 2.058, 11.447], [2.395, 1.121, 6.037], [9.502, 10.335, 9.686], [4.243, 3.548, 10.302], [0.201, 0.15, 7.121], [9.241, 6.435, 7.369], [7.943, 5.784, 8.061], [0.046, 2.967, 10.254], [3.154, 8.936, 8.969], [0.096, 10.153, 12.135], [3.099, 2.545, 9.77], [5.884, 4.93, 5.468], [5.659, 4.174, 23.515], [5.661, 7.675, 23.508], [8.186, 0.681, 23.709], [0.393, 7.661, 21.426], [8.184, 7.679, 23.706], [4.402, 0.674, 25.092], [5.399, 0.714, 21.44], [9.652, 4.177, 25.104], [2.932, 7.671, 23.699], [1.544, 7.397, 19.789], [4.097, 4.129, 19.649], [0.412, 0.687, 23.511], [1.615, 3.959, 12.834], [9.558, 6.057, 21.593], [4.404, 4.172, 25.098], [6.059, 2.705, 18.509], [9.406, 2.2, 18.993], [5.692, 2.426, 25.472], [4.368, 5.942, 21.617], [0.408, 4.175, 23.521], [9.652, 7.678, 25.093], [8.117, 5.79, 20.198], [0.301, 4.353, 21.415], [3.253, 2.42, 25.527], [3.601, 9.467, 17.218], [8.762, 0.107, 18.29], [0.444, 9.429, 25.455], [4.558, 7.196, 19.448], [1.821, 9.425, 23.988], [0.41, 7.673, 23.51], [2.936, 0.678, 23.702], [3.254, 9.422, 25.513], [5.438, 3.588, 16.764], [8.056, 9.839, 20.054], [5.418, 4.079, 21.391], [6.875, 5.809, 21.788], [8.503, 5.932, 25.526], [9.656, 0.678, 25.096], [5.663, 0.685, 23.513], [1.816, 2.425, 24.001], [5.871, 0.64, 16.703], [5.692, 9.426, 25.46], [2.511, 6.222, 17.894], [7.068, 5.927, 23.998], [2.502, 2.52, 19.791], [8.184, 4.178, 23.718], [4.124, 2.278, 21.256], [3.254, 5.927, 25.524], [5.532, 7.735, 21.217], [7.071, 9.429, 23.996], [1.251, 2.496, 21.714], [7.267, 7.798, 19.96], [0.593, 0.437, 21.349], [6.633, 2.485, 21.937], [4.401, 7.672, 25.088], [1.816, 5.922, 24.0], [8.505, 9.428, 25.524], [3.063, 5.88, 20.084], [0.443, 5.929, 25.472], [7.068, 2.428, 24.003], [1.556, 9.268, 21.971], [9.636, 6.737, 19.067], [4.533, 9.423, 21.22], [3.987, 1.768, 18.374], [9.264, 1.113, 20.652], [1.573, 4.41, 19.887], [6.437, 0.943, 19.659], [3.562, 2.089, 12.866], [8.504, 2.427, 25.532], [5.692, 5.926, 25.464], [0.444, 2.424, 25.475], [2.933, 4.174, 23.715], [7.858, 2.538, 17.66], [6.225, 7.812, 11.019], [3.29, 1.324, 15.598], [9.466, 5.02, 14.802], [7.475, 6.324, 12.7], [8.161, 0.592, 16.248], [6.674, 4.242, 19.662], [5.49, 6.706, 12.068], [5.516, 4.687, 12.402], [8.35, 6.448, 14.196], [1.19, 1.361, 13.887], [0.705, 6.836, 18.107], [4.421, 7.252, 17.256], [6.996, 9.65, 21.816], [9.784, 9.194, 20.809], [5.602, 3.881, 14.981], [2.027, 0.617, 20.101], [5.322, 0.215, 12.117], [4.111, 0.619, 16.935], [1.65, 5.926, 21.876], [9.286, 3.971, 20.083], [1.01, 9.157, 14.371], [6.72, 5.261, 14.942], [0.757, 2.293, 18.582], [0.106, 5.336, 17.117], [1.246, 3.7, 15.404], [2.273, 2.938, 13.969], [3.802, 4.014, 14.567]]}, "structure_after_r2SCAN": {"cell_angstrom": [10.5, 10.5, 31.0], "elements": "Si Si O O O O O Si O O Si O O O Si O O O Si O O Si Si O O O O Si O O O O Si O Si O Si O Si O O O O O Si O Si Si Si O O Si Si O O O O O O Si O O O O O Si O Si Si O Si O O O O Hf O Hf Hf Hf O O O O O O Hf Hf Hf O O O Hf Hf Hf O O O O O Hf O O O O Hf Hf O O Hf O Hf O O O Hf Hf O O O Hf Hf O O Hf O Hf Hf O Hf O Hf O O O O O O O O O O O O O O O O O Pb O Mo O Mo O Mo Pb O O Mo O O Mo O O O O O O O Mo O", "tags": "0001110101000000110010010001101100011110110111111000000001011011000101102221221221121121121221121121222211112222121212121211112221221111111122221111111111111111111111111111", "positions_angstrom": [[7.484, 8.54, 6.433], [7.099, 0.85, 6.421], [1.597, 6.34, 6.09], [2.729, 10.321, 12.664], [0.542, 8.363, 17.464], [6.312, 2.527, 14.929], [4.735, 9.194, 9.099], [1.26, 10.511, 13.325], [6.748, 2.186, 5.555], [8.014, 0.398, 11.901], [2.865, 2.581, 6.558], [6.34, 3.605, 7.665], [8.898, 7.745, 6.479], [1.711, 3.65, 6.121], [1.023, 4.974, 6.732], [5.766, 0.5, 7.321], [3.766, 6.579, 11.439], [1.298, 6.64, 15.136], [5.43, 6.338, 6.196], [4.28, 2.982, 5.918], [6.417, 2.482, 11.316], [6.027, 9.98, 8.571], [9.657, 0.68, 8.251], [7.677, 7.732, 15.569], [5.428, 6.012, 7.811], [2.886, 7.628, 8.047], [1.308, 4.886, 8.334], [5.652, 3.878, 11.039], [1.299, 6.339, 10.598], [9.919, 5.189, 6.54], [6.591, 0.36, 9.778], [1.746, 7.627, 12.748], [6.574, 5.019, 8.448], [10.076, 2.051, 9.046], [5.82, 3.424, 6.124], [1.653, 3.012, 10.351], [6.583, 0.865, 11.304], [9.779, 7.545, 13.818], [2.348, 7.315, 11.299], [6.456, 7.503, 5.766], [3.504, 1.203, 10.499], [10.017, 4.543, 10.095], [7.07, 8.876, 7.981], [5.022, 7.518, 13.759], [0.536, 5.319, 15.749], [6.53, 4.801, 10.022], [0.869, 7.796, 14.067], [3.812, 0.855, 12.063], [9.506, 0.524, 11.254], [3.097, 2.569, 8.157], [2.08, 8.963, 5.961], [1.762, 10.338, 6.791], [2.645, 7.499, 6.442], [8.332, 1.097, 7.441], [2.472, 10.2, 8.235], [7.482, 9.965, 5.621], [10.321, 6.966, 8.491], [2.513, 8.665, 10.419], [4.007, 6.961, 5.753], [0.451, 5.726, 9.42], [9.887, 2.124, 11.445], [2.395, 1.121, 6.037], [9.514, 10.358, 9.714], [4.225, 3.665, 10.292], [0.201, 0.15, 7.121], [9.241, 6.435, 7.369], [7.943, 5.784, 8.061], [0.04, 2.998, 10.238], [3.154, 8.936, 8.969], [0.088, 10.28, 12.222], [3.105, 2.621, 9.774], [5.884, 4.93, 5.468], [5.673, 4.644, 24.024], [5.675, 8.145, 24.017], [8.2, 1.151, 24.218], [0.515, 8.124, 21.924], [8.197, 8.149, 24.215], [4.416, 1.144, 25.601], [5.376, 1.198, 21.946], [9.666, 4.647, 25.613], [2.946, 8.141, 24.208], [1.43, 7.689, 20.18], [4.152, 4.541, 20.063], [0.426, 1.157, 24.02], [1.717, 4.082, 12.874], [9.627, 6.586, 21.975], [4.418, 4.642, 25.606], [5.853, 3.243, 19.052], [9.211, 2.631, 19.6], [5.706, 2.896, 25.981], [4.389, 6.388, 22.06], [0.422, 4.644, 24.03], [9.666, 8.148, 25.602], [8.117, 6.22, 20.688], [0.322, 4.824, 21.915], [3.267, 2.89, 26.036], [3.242, 9.974, 17.68], [8.61, 0.606, 18.848], [0.458, 9.899, 25.964], [4.528, 7.728, 19.942], [1.834, 9.895, 24.497], [0.424, 8.143, 24.019], [2.95, 1.147, 24.21], [3.267, 9.892, 26.022], [5.286, 3.884, 17.162], [8.103, 10.218, 20.584], [5.443, 4.544, 21.92], [6.909, 6.274, 22.32], [8.516, 6.402, 26.034], [9.67, 1.148, 25.604], [5.677, 1.154, 24.022], [1.83, 2.894, 24.51], [5.678, 0.805, 17.219], [5.706, 9.895, 25.968], [2.612, 6.596, 18.364], [7.082, 6.397, 24.506], [2.461, 2.94, 20.286], [8.198, 4.648, 24.227], [4.106, 2.777, 21.771], [3.268, 6.397, 26.032], [5.54, 8.194, 21.718], [7.085, 9.899, 24.505], [1.241, 2.949, 22.22], [7.288, 8.222, 20.463], [0.588, 0.906, 21.835], [6.64, 2.952, 22.447], [4.415, 8.142, 25.596], [1.83, 6.392, 24.509], [8.519, 9.898, 26.033], [3.089, 6.312, 20.5], [0.457, 6.399, 25.98], [7.082, 2.898, 24.512], [1.576, 9.763, 22.472], [9.565, 6.858, 19.259], [4.546, 9.88, 21.775], [3.807, 2.251, 18.758], [9.19, 1.498, 21.242], [1.577, 4.852, 20.364], [6.259, 1.536, 20.132], [3.639, 2.188, 12.995], [8.518, 2.897, 26.04], [5.706, 6.396, 25.973], [0.458, 2.894, 25.983], [2.947, 4.643, 24.224], [7.691, 3.031, 18.199], [6.186, 7.872, 11.27], [3.271, 1.73, 15.916], [9.517, 5.255, 15.146], [7.44, 6.436, 13.004], [7.95, 1.174, 16.789], [6.66, 4.74, 20.179], [5.438, 6.756, 12.3], [5.543, 4.774, 12.378], [8.318, 6.597, 14.493], [1.255, 1.534, 13.949], [0.698, 7.025, 18.455], [4.343, 7.876, 17.743], [7.008, 10.128, 22.302], [9.859, 9.582, 21.195], [5.567, 3.989, 15.383], [2.074, 1.049, 20.624], [5.322, 0.276, 12.148], [3.936, 1.044, 17.358], [1.702, 6.388, 22.376], [9.234, 4.371, 20.731], [1.066, 9.366, 14.48], [6.744, 5.28, 15.191], [0.571, 2.689, 19.263], [0.405, 5.526, 17.348], [1.339, 3.936, 15.468], [2.339, 3.095, 14.056], [3.893, 4.174, 14.664]]}, "run_times": ["melt and quench of 2 cells with the learned potential PET-MAD, 64 runs (172 atoms): 2,298 to 9,386 s each on 4 vCPUs (AMD EPYC, Intel Xeon).", "r²SCAN relaxation, 128 runs (172 atoms): 112 to 1,208 s each on 16 vCPUs (AMD EPYC, Intel Xeon).", "HSE06 single point, 4 runs (172 atoms): 526 to 946 s each on 16 vCPUs (AMD EPYC, Intel Xeon)."]}